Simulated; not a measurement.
{"formula": "SrRu4Sb12", "space_group": "Im-3", "property": "vacancy", "of": {"defect": "Sr vacancy", "charge": 0}, "method": {"name": "r²SCAN supercell, relaxed in a fixed cell", "program": "dft", "known_error": "In 25 pure metals the vacancy's energy was 0.3 eV from the measured one on average and up to 1.1 eV off; no alloy or metallic compound was checked, and of magnetic compounds only two oxides, whose O vacancies were 0.3 and 0.9 eV too high."}, "notes": ["It is in a supercell of 51 atoms that repeats every 9.4 Å.", "In the compound the chemical potential of Sr is at most its element's, and wherever it is lower, the vacancy costs less by as much.", "The values leave out spin–orbit coupling."], "structure": {"cell": {"a": 9.355}, "sites": [["Sr", "2a", 0, 0, 0], ["Ru", "8c", 0.25, 0.25, 0.25], ["Sb", "24g", 0, 0.1586, 0.3433]], "relaxed_in": "r²SCAN", "starting_structure": "a calculated one from the Materials Project"}, "values": {"formation_energy_with_its_atom_put_in_its_element_eV": 3.79, "the_same_with_no_atom_moved_eV": 3.94, "element_as": "fcc Sr (space group Fm-3m, ferromagnetic in r²SCAN, unlike the real metal; the moments lower that metal by about 8 meV per Sr atom)", "change_of_net_moment_muB": 0.0}, "ground_state": {"method": "r²SCAN", "program": "dft", "energy_above_hull_meV_per_atom": 0, "magnetic_order": "none"}, "notes_on_the_results": {"notes": ["Relaxing moves the nearest atoms: 12 Sb by 0.07 Å inwards on average; 8 Ru by 0.03 Å outwards.", "A learned potential (PET-OMat) gave DFT its first guess, and found no other low minimum by pushing the atoms around this vacancy."]}, "run_times": {"this_property": ["The learned potential PET-OMat, relaxations of a supercell with a vacancy (50 atoms, 1 defect position): 32 s on 16 vCPUs (AMD EPYC).", "r²SCAN relaxation in a fixed cell, 2 runs (15 k-points): 21 s (51 atoms, 4 steps) and 27 s (50 atoms, 6 steps) on 16 vCPUs (AMD EPYC).", "r²SCAN single point, 5 runs: from 18 s (50 atoms, 15 k-points) to 82 s (50 atoms, 144 k-points) on 16 vCPUs (AMD EPYC), summing to 3.2 min.", "r²SCAN single point (17 atoms, 45 k-points): 16 s on 4 vCPUs (AMD EPYC).", "Together these used 74 vCPU-minutes.", "Its runs, timed or not, include those on the perfect crystal, but not any shared ones behind its element's energy."]}}